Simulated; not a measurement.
{"formula": "Ag6Br5F", "space_group": "P3m1", "property": "orbital make-up of the electronic states", "method": {"name": "r²SCAN+rVV10, with Löwdin's projections of the states", "program": "our DFT code", "known_error": "In our tests on 61 crystals, our DFT code and VASP agreed within 0.05 eV on a centre and 1 point on a share nine times in ten, but another choice of orbitals often changes a share by 10 to 60% of itself, and typically moves a centre by 0.1 eV, or by 0.3 for an early metal's d and 0.7 for a metal's p."}, "notes": ["Our DFT code projects the states on free atoms' orbitals, made orthogonal by Löwdin's method, and our own script averages over energy, so counts and shares are approximate.", "A shell's centre is the mean energy of the middle 80% of its filled states, over all its element's atoms, and its marks are the means around their 10% and 90% points. Its count includes its share of the bonds, so a formally empty shell has one too.", "What a shell has below the lowest energy that is counted, as in the 2s bands of N, O and F, is left out, so its count can be short.", "Energies are from the valence-band top, and states are counted down to −12 eV. A shell may have gaps between its marks, so its centre is a mean and needn't be a level. Weight in a distant band can pull a mark far out, and the centre too.", "The shares of the highest filled and the lowest empty state are means over any states that are degenerate with them. Those within 0.3 eV can differ, since a flatter band nearby can outweigh that state.", "These states are calculated without spin–orbit coupling, which would split Br 4p.", "The remaining notes are on the crystal's structure and ground state.", "r²SCAN+rVV10 puts Cu's and Ag's filled d levels too high, so such a compound's gap is typically 1 to 2 eV too narrow, and can close."], "caution": "Some of these results are doubtful; see the notes after them.", "values": {"filled_shells": {"Ag 4d": {"electrons_per_atom": 9.9, "centre_eV": -2.85, "lower_mark_eV": -4.4, "upper_mark_eV": -1.2}, "Br 4p": {"electrons_per_atom": 5.5, "centre_eV": -3.07, "lower_mark_eV": -4.8, "upper_mark_eV": -0.8}, "F 2p": {"electrons_per_atom": 5.7, "centre_eV": -2.97, "lower_mark_eV": -4.0, "upper_mark_eV": -0.8}}, "shares_within_0.3_eV_of_the_valence_band_top_percent": {"Br 4p": 51, "Ag 4d": 45, "F 2p": 2, "the rest": 1}, "shares_within_0.3_eV_of_the_conduction_band_bottom_percent": {"Br 4p": 23, "Ag 4d": 1, "the rest": 75}, "shares_of_the_highest_filled_state_percent": {"Br 4p": 56, "Ag 4d": 43, "the rest": 1}, "shares_of_the_lowest_empty_state_percent": {"Br 4p": 19, "Ag 4d": 1, "the rest": 80}}, "structure": {"cell": {"a": 4.275, "c": 19.104}, "sites": [["Ag", "1a", 0, 0, 0], ["Ag", "1a", 0, 0, 0.2912], ["Ag", "1a", 0, 0, 0.6446], ["Ag", "1b", "1/3", "2/3", 0.0876], ["Ag", "1b", "1/3", "2/3", 0.7299], ["Ag", "1c", "2/3", "1/3", 0.3866], ["Br", "1a", 0, 0, 0.147], ["Br", "1a", 0, 0, 0.4368], ["Br", "1a", 0, 0, 0.791], ["Br", "1b", "1/3", "2/3", 0.5855], ["Br", "1b", "1/3", "2/3", 0.9425], ["F", "1c", "2/3", "1/3", 0.2662]], "relaxed_in": "r²SCAN+rVV10", "starting_structure": "a calculated one, made by putting other elements into a structure from the Materials Project or the Crystallography Open Database and relaxing it with the learned potential PET-OMat"}, "ground_state": {"method": "r²SCAN+rVV10", "program": "our DFT code", "energy_above_hull_meV_per_atom": 99, "magnetic_order": "none"}, "notes_on_the_results": {"notes": ["The rest of the states lies in shells that aren't named, such as most elements' outer s, or in no orbital, as between the atoms. At the conduction-band bottom it is so large that the named shells are a poor description. Most metals' empty p shells aren't projected on, so their neighbours' counts and shares take in part of that weight.", "The remaining notes are on the crystal's structure and ground state.", "The crystal's relaxation moved far from the starting structure."]}, "run_times": {"this_property": ["Our DFT code, r²SCAN+rVV10 single point with density of states (12 atoms, 192 k-points, 675-point k-mesh for the density of states): 20 s on 16 vCPUs (AMD EPYC)."]}}